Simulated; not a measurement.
{"formula": "MnAl5", "space_group": "P-62m", "property": "altermagnetism and spin splitting", "method": {"name": "r²SCAN", "program": "dft", "known_error": "Its classing of a given order agreed with a second analysis for all 137 antiferromagnets in our tests, so it is as sure as the calculated order and structure."}, "notes": ["The remaining notes are on the crystal's structure and ground state.", "r²SCAN can give a metal moments that are too large, or that the real one lacks, and can choose the wrong order."], "caution": "The crystal's structure or ground state is in some doubt; see the notes after the results.", "values": {"is_altermagnet": false, "largest_spin_moment_within_a_sphere_μB": 2.89}, "structure": {"cell": {"a": 4.754, "c": 4.561}, "sites": [["Mn", "1a", 0, 0, 0], ["Al", "2c", "1/3", "2/3", 0], ["Al", "3g", 0.3209, 0, 0.5]], "relaxed_in": "r²SCAN", "starting_structure": "a calculated one from the Alexandria database"}, "ground_state": {"method": "r²SCAN", "program": "dft", "energy_above_hull_meV_per_atom": 62, "magnetic_order": "antiferromagnetic"}, "notes_on_the_results": {"notes": ["In the calculated order, spins are opposed in all of the Mn–Mn pairs at 4.56 Å and in 2/3 at 4.75 Å. The real crystal's pattern can be another.", "It isn't an altermagnet, since a translation takes one spin's atoms to the other's, which makes the two spins' bands the same at every k-point. None of the orders that were searched is one.", "The remaining notes are on the crystal's structure and ground state.", "A non-collinear magnetic order, of which none was calculated, is likely to be lower.", "In its magnetic order, a distortion strains the crystal by up to 0.5% and shifts atoms by up to 0.01 Å, which is averaged out in the structure that is given."]}}